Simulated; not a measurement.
{"formula": "Np3Rh4P4", "space_group": "Immm", "property": "plasma frequency and Fermi velocity", "method": {"name": "r²SCAN", "program": "The DFT code and BoltzTraP2 26.3.1", "known_error": "In our tests on 28 metals, its plasma frequencies missed the measured ones by 13% in the median and were mostly too high, most of all in the magnets Fe and FeSn, at 1.7 and 2.6 times the measured."}, "notes": ["BoltzTraP2 interpolated the bands from 814 irreducible k-points. The sums over the Fermi surface are at 300 K, without spin–orbit coupling. The plasma frequency is Drude's, unscreened. All electrons are taken to have one mean free path λ, which isn't calculated. Correlations that make electrons heavier are left out.", "In reality an actinide's 5f bands are much changed by spin–orbit coupling and by correlation, which are left out, so these figures are only a rough guide wherever those bands reach the Fermi level.", "These are the figures of the magnetic order that is given, and can change much with that order.", "The remaining notes are on the crystal's structure and ground state.", "A partly filled 5f shell has several states in r²SCAN, and a calculation can end in one that is up to 0.1 eV per atom above the lowest, with another gap and another ranking of the magnetic orders. In our tests, r²SCAN's volumes for metals with moments on uranium, plutonium or americium ran from 6% too small to 15% too large.", "The ground state's moments on neptunium are the spins alone, without the orbital moments that spin–orbit coupling brings. The real moments on neptunium, and their order, may be quite different, and in many such metals they vanish.", "DFT can miss strong correlation in the 5f bands of neptunium, so the real states at the Fermi level may be quite different.", "r²SCAN can give a metal moments that are too large, or that the real one lacks, and can choose the wrong order."], "caution": "The crystal's structure or ground state is in some doubt; see the notes after the results.", "values": {"plasma_frequency_eV": 2.03, "rms_fermi_velocity_1e5_m_per_s": 2.31, "resistivity_times_mean_free_path_1e-16_ohm_m2": 30.9, "lowest_plasma_frequency_eV": 1.29, "highest_plasma_frequency_eV": 2.67, "resistivity_times_mean_free_path_along_best_axis_1e-16_ohm_m2": 18.7, "resistivity_times_mean_free_path_along_worst_axis_1e-16_ohm_m2": 63.5, "spin_polarisation_of_current_percent": -21}, "structure": {"cell": {"a": 3.953, "b": 7.051, "c": 13.335}, "sites": [["Np", "2a", 0, 0, 0], ["Np", "4j", 0.5, 0, 0.382], ["Rh", "8l", 0, 0.3013, 0.3211], ["P", "4h", 0, 0.2225, 0.5], ["P", "4i", 0, 0, 0.2168]], "relaxed_in": "r²SCAN", "starting_structure": "a calculated one from the Open Quantum Materials Database"}, "ground_state": {"method": "r²SCAN", "program": "dft", "energy_above_hull_meV_per_atom": 37, "magnetic_order": "ferrimagnetic"}, "notes_on_the_results": {"notes": ["The plasma frequency is 2.67 eV along a, 1.91 along b and 1.29 along c, with a root mean square of 2.03.", "The resistivity times λ is 18.7 × 10⁻¹⁶ Ω m² along a, 35.9 along b and 63.5 along c, with a harmonic mean of 30.9.", "The mean plasma frequency is 1.28 eV for the majority spin and 1.58 eV for the minority spin, which add in squares. In these sums the two spins have 0.27 and 0.23 states per eV and atom, with root-mean-square velocities of 1.97 and 2.65 × 10⁵ m/s. With one relaxation time, the current's spin polarisation is 21%, in favour of the minority spin.", "The remaining notes are on the crystal's structure and ground state.", "A distortion to a lower symmetry strains the crystal by up to 1.0% and shifts atoms by up to 0.05 Å, which is averaged out in the structure that is given."]}, "run_times": {"this_property": ["r²SCAN single point with band energies, 6 runs (11 atoms, 525 k-points, spin-polarised): from 88 s (bands at 407 k-points) to 5.2 min (bands at 112 k-points) on 16 vCPUs, summing to 17 min.", "BoltzTraP2, band interpolation and Boltzmann transport, 3 runs (11 atoms, 14 bands): from 4 s (112 irreducible k-points) to 6 s (814 irreducible k-points) on 4 vCPUs (AMD EPYC), summing to 14 s.", "Together these used 4.6 vCPU-hours."]}}